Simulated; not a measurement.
{"formula": "K3Li2HgF9", "space_group": "P-3m1", "property": "magnetic ordering temperature, exchange couplings and magnons", "method": {"name": "r²SCAN fit to collinear orders' energies, with a classical Monte Carlo", "program": "The DFT code and UppASD 6.0.2", "known_error": "Our tests had too few crystals with such spins to give its error."}, "notes": ["These values belong to the calculated collinear order, which may well not be the real one, and another order would have others.", "The couplings are from the energies of collinear orders, with the relaxed crystal held. 6 runs were made, in cells of up to 30 atoms. The k-meshes have 45 to 50 points.", "They are fitted to E = −Σ J e·e over pairs of unit vectors, so a positive J favours parallel spins. There are 3 couplings, out to 9.3 Å, which take in those of longer bonds. They have as many terms as there are energies, so nothing tests the fit.", "The model leaves out anisotropy, which can hold a collinear order against a small gain.", "The Curie–Weiss temperature is much rougher than an ordering temperature, and can have the wrong sign where couplings compete.", "A coupling's neighbours are the number of such pairs that an atom of its first site has, on average.", "With the same couplings, quantum spins S would have mean-field and Curie–Weiss temperatures (S + 1)/S times as large as these classical ones.", "The values leave out spin–orbit coupling.", "The remaining notes are on the crystal's structure and ground state.", "r²SCAN can choose the wrong magnetic order, or give one to a crystal that really has none."], "caution": "Some of these results are doubtful; see the notes after them.", "structure": {"cell": {"a": 5.759, "c": 7.279}, "sites": [["K", "1a", 0, 0, 0], ["K", "2d", "1/3", "2/3", 0.291], ["Li", "2d", "1/3", "2/3", 0.8851], ["Hg", "1b", 0, 0, 0.5], ["F", "3e", 0.5, 0, 0], ["F", "6i", 0.1681, 0.8319, 0.6686]], "relaxed_in": "r²SCAN", "starting_structure": "a calculated one from the Alexandria database"}, "values": {"neel_temperature_K": null, "mean_field_temperature_K": null, "curie_weiss_temperature_K": -30, "model_keeps_the_order": false, "magnon_bandwidth_meV": null, "mean_spins_with_what_they_induce_μB": {"Hg": 2.0}, "chief_couplings": [{"pair": "Hg–Hg", "distance_Å": 5.76, "neighbours": 6, "spins": "67% opposed", "J_meV": -1.73}, {"pair": "Hg–Hg", "distance_Å": 7.28, "neighbours": 2, "spins": "parallel", "J_meV": 0.46}, {"pair": "Hg–Hg", "distance_Å": 9.28, "neighbours": 12, "spins": "67% opposed", "J_meV": 0.15}]}, "ground_state": {"method": "r²SCAN", "program": "dft", "energy_above_hull_meV_per_atom": 23, "magnetic_order": "antiferromagnetic"}, "notes_on_the_results": {"notes": ["No d or f shell in it has a moment of over 0.25 μB, so the model takes the atoms with the largest moments for its spins. Such moments needn't act as rigid spins, so its temperatures may be far off.", "All of one atom's couplings add up to: Hg +3.79 meV. In such a sum each counts as positive where it favours this order. In the model, parallel spins lie 5.7 meV per spin above this order, with the structure held.", "Cooled in UppASD, the model ends in a spiral or canted state, 0.72 meV per spin below this order. That gain is 27.4% of the cooled state's energy. In that state the Hg–Hg pairs at 5.76 Å that are parallel in this order have a mean cosine of −0.50, and the Hg–Hg pairs at 5.76 Å that are opposed in this order have a mean cosine of −0.50.", "In a classical Monte Carlo (UppASD) the cooled state orders at 6.9 K, against 20 K in mean field. Since that state isn't the collinear order that was calculated, neither of its temperatures is given as a value. In one direction its order has next to no stiffness, since its layers or chains are hardly coupled or since couplings cancel, and a lone layer or chain of such spins never quite orders. So the Monte Carlo's figure is only an estimate: the temperature at which the order spreads across the finite sample that was simulated, or across one of its layers. Whether and where the real crystal orders would depend on its anisotropy and on quantum fluctuations, which are left out.", "The remaining notes are on the crystal's structure and ground state.", "In r²SCAN, a gap as narrow as this crystal's is often half the real one, or less."]}, "run_times": {"this_property": ["r²SCAN single point, 6 runs (30 atoms, spin-polarised): from 9 s (50 k-points) to 19 s (48 k-points) on 16 vCPUs (Intel Xeon), summing to 83 s.", "UppASD, classical Heisenberg Monte Carlo temperature scan with the model's ground state (2 spins and 20 couplings per cell, supercells of some thousands of spins): 43 s on 16 vCPUs (AMD EPYC).", "Together these used 34 vCPU-minutes."]}}